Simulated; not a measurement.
{"formula": "Cs3Sm2DySe6", "space_group": "C2/m", "property": "effective masses", "method": {"name": "r²SCAN+rVV10 without spin–orbit coupling or phonons, as the bare bands' conductivity masses, averaged over each edge's carriers at 300 K", "program": "Our DFT code and BoltzTraP2 26.3.1", "known_error": "We have no test with 4f electrons in the core, and in our tests against HSE06 with spin–orbit coupling, r²SCAN's mean masses were 8% off for the electrons of 12 semiconductors and 13% off for the holes of nine, which were mostly too light."}, "notes": ["A carrier's mass is the harmonic mean over directions.", "The distance to the next band is the least at one k-point, among the states within 0.1 eV of the edge.", "Real 4f levels, which are left out, can lie within the gap, and then take the place of a band edge.", "Coordinates of k are in the reciprocal axes of the conventional cell.", "The remaining notes are on the crystal's structure and ground state.", "Sm and Dy are calculated as trivalent, with their 4f electrons held in the core, so those moments and levels are left out. Their PAW files are pslibrary's, regenerated with an added f projector that was set by agreement with VASP.", "Sm's empty 4f level may really lie below the conduction band, and narrow the gap.", "The gap in r²SCAN+rVV10 is usually too narrow, unless a real 4f level lies inside it."], "caution": "Some of these results are doubtful; see the notes after them.", "structure": {"cell": {"a": 7.38, "b": 12.786, "c": 8.677, "beta": 106.47}, "sites": [["Cs", "2a", 0, 0, 0], ["Cs", "4g", 0, 0.3319, 0], ["Sm", "4h", 0, 0.1665, 0.5], ["Dy", "2d", 0, 0.5, 0.5], ["Se", "4i", 0.235, 0, 0.6895], ["Se", "8j", 0.2269, 0.3359, 0.6888]], "relaxed_in": "r²SCAN+rVV10", "starting_structure": "a calculated one from the Alexandria database"}, "values": {"electron_mass_mₑ": 0.47, "electron_masses_by_direction_mₑ": {"along a": 0.43, "along b": 0.44, "normal to the ab plane": 0.58}, "electron_density_of_states_mass_mₑ": 1.2, "effective_density_of_conduction_states_at_300_K_per_cm3": 3.2e+19, "conduction_bottom_at": "zone-boundary point k = (0, 1, 0)", "distance_to_the_next_conduction_band_eV": 0.49, "hole_mass_mₑ": 0.79, "hole_masses_by_direction_mₑ": {"along a": 0.56, "along b": 0.57, "normal to the ab plane": 3.8}, "hole_density_of_states_mass_mₑ": 1.5, "effective_density_of_valence_states_at_300_K_per_cm3": 4.4e+19, "valence_top_at": "Γ", "distance_to_the_next_valence_band_eV": 0.0}, "ground_state": {"method": "r²SCAN+rVV10", "program": "our DFT code", "energy_above_hull_meV_per_atom": 2, "magnetic_order_without_4f_moments": "none"}, "notes_on_the_results": {"notes": ["Two bands meet at the valence top, to within 5 meV.", "HSE06 puts the conduction bottom at zone-boundary point k = (0.5, 0.5, −0.5), so the electrons' masses may differ from these."]}, "run_times": {"this_property": ["Our DFT code, r²SCAN+rVV10 single point with band energies, 6 runs (12 atoms, 3×3×3 k-mesh): from 9 s (bands at 55 k-points) to 34 s (bands at 320 k-points) on 16 vCPUs (Intel Xeon), summing to 2.4 min.", "BoltzTraP2, band interpolation and Boltzmann transport (12 atoms, 6 bands, 623 irreducible k-points): 46 s on 4 vCPUs (AMD EPYC).", "Together these used 41 vCPU-minutes."]}}